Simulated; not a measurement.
{"formula": "Ag2GeO3", "space_group": "P2_12_12_1", "property": "Bader charges", "method": {"name": "r²SCAN, with Bader's analysis of the density", "program": "our DFT code", "known_error": "In our tests on over 100 crystals, our DFT code's and VASP's mean charges of an element differed by 0.01 e in the median, and by about 0.3 e at most, in perchlorates, where our DFT code's match a calculation with all the electrons."}, "notes": ["Sites are numbered by element in the order of the structure's list, and are given only where an element's atoms differ by 0.05 e or more.", "A Bader charge is not an oxidation state: in a salt it's usually smaller, and in an alloy it also counts how the atoms share the space.", "Our own script averages the atoms' charges, and gives any maximum of the density on a bond between two like atoms of a non-metal or metalloid to those atoms.", "The remaining notes are on the crystal's structure and ground state.", "r²SCAN puts Cu's and Ag's filled d levels too high, so such a compound's gap is typically 0.8 to 1.5 eV too narrow, and can close."], "values": {"mean_charges_e": {"Ag": 0.62, "Ge": 2.43, "O": -1.22}, "charges_of_unlike_sites_e": {"O1": -1.2, "O2": -1.18, "O3": -1.29}, "mean_basin_volumes_Å3": {"Ag": 18.9, "Ge": 7.8, "O": 13.4}}, "structure": {"cell": {"a": 4.655, "b": 6.989, "c": 10.562}, "sites": [["Ag", "4a", 0.0176, 0.1038, 0.2732], ["Ag", "4a", 0.0906, 0.129, 0.6245], ["Ge", "4a", 0.0195, 0.6319, 0.5646], ["O", "4a", 0.1507, 0.9154, 0.9592], ["O", "4a", 0.1947, 0.6435, 0.7108], ["O", "4a", 0.2277, 0.3279, 0.9404]], "relaxed_in": "r²SCAN", "starting_structure": "a calculated one from the Materials Project"}, "ground_state": {"method": "r²SCAN", "program": "our DFT code", "energy_above_hull_meV_per_atom": 15, "magnetic_order": "none"}, "run_times": {"this_property": ["Our DFT code, r²SCAN single point with Bader charges (24 atoms, 120 k-points): 38 s on 16 vCPUs (AMD EPYC)."]}}